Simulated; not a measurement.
{"formula": "Na2Mn2TiSe6", "space_group": "C2/m", "property": "refractive index and optical absorption", "method": {"name": "r²SCAN by independent particles, moved to HSE06's gap, without excitons, local fields, phonons or spin–orbit coupling", "program": "dft", "known_error": "We have no test on magnets, and in our tests on 54 other crystals with direct gaps over 1.2 eV, it missed the refractive index measured below the gap by 3% on average."}, "notes": ["In a magnet one shift for all transitions is crude, and those within an ion's own shell, which colour many such crystals, are missing. Its magnetic order, with its orbitals, has less symmetry than the given structure, and so adds to any difference between polarisations. Domains, or warmth, would average that part out.", "HSE06 can hold up moments and open a false gap in a compound that is really a metal, as many with one d electron or a mixed valence are.", "The onsets share the error of HSE06's gap. In our tests on 44 magnetic insulators of 3d metals, HSE06 missed the measured gap, mostly an edge of absorption, by 0.7 eV on average, and was usually too wide.", "The remaining notes are on the crystal's structure and ground state.", "r²SCAN can choose the wrong magnetic order, or give one to a crystal that really has none."], "caution": "The crystal's structure or ground state is in some doubt; see the notes after the results.", "structure": {"cell": {"a": 6.664, "b": 10.858, "c": 7.424, "beta": 109.17}, "sites": [["Na", "4g", 0, 0.1691, 0], ["Mn", "4h", 0, 0.3314, 0.5], ["Ti", "2c", 0, 0, 0.5], ["Se", "4i", 0.2701, 0, 0.304], ["Se", "8j", 0.2206, 0.167, 0.711]], "relaxed_in": "r²SCAN", "starting_structure": "a calculated one from the Alexandria database"}, "values": {"refractive_index_at_long_wavelengths": 3.67, "electronic_permittivity": 13.5, "refractive_index_at_589_nm": 2.86, "refractive_index_at_589_nm_by_polarisation": {"at 19° from a": 2.37, "at 20° from b": 3.22, "nearly perpendicular to the ab plane": 3.01}, "birefringence_at_long_wavelengths": 1.554, "birefringence_at_589_nm": 0.848, "abbe_number": null, "onset_of_direct_absorption_at_1_per_μm_eV": 0.78, "onset_above_band_gap_eV": 0.14, "onset_of_direct_absorption_at_10_per_μm_eV": 0.81, "direct_absorption_at_589_nm_per_μm": 24, "efficiency_of_an_ideal_solar_cell_0.5_μm_thick_by_direct_absorption_percent": 18.4}, "ground_state": {"method": "r²SCAN", "program": "dft", "energy_above_hull_meV_per_atom": 4, "magnetic_order": "antiferromagnetic"}, "notes_on_the_results": {"notes": ["Every transition is moved up by 0.28 eV, which makes the least direct gap 0.78 eV, as in HSE06. The band gap in HSE06 is 0.63 eV, and without phonons nothing is absorbed between the two.", "The transition across r²SCAN's least direct gap is weak: its Kane energy 2|p|²/m is 0.18 eV, as a mean over polarisations. The first transition at that point whose mean Kane energy is 1 eV or more lies 2.78 eV higher. But absorption is strong just above that gap, so the transition across the least direct gap doesn't describe the edge.", "Some polarisation reaches 1 per μm at 0.78 eV, and at 0.96 eV all of them do, a spread of 0.18 eV. The first polarisation lies at 37° from b and the last nearly perpendicular to the ab plane, 87° apart.", "Up to 8 eV, the mean ε₂, smoothed by 0.1 eV, has peaks of 12 at 1.0 eV and 7.8 at 4.0 eV.", "Light of 589 nm lies above the direct gap, so the index there is the real part of a complex one, which we haven't tested and which can change fast with the wavelength. The mean index doesn't rise from 656 nm to 486, where it is 2.84 and 2.80, so it has no Abbe number.", "Sunlight (AM1.5G) offers 61.3 mA/cm² above the band gap of 0.63 eV, of which a film 500 nm thick on a mirror, with no reflection at its front, absorbs 56.0 by direct transitions. With only the radiative loss of a perfect absorber with that gap, a film's efficiency would be 18.4%.", "The remaining notes are on the crystal's structure and ground state.", "Without a U, the gap in r²SCAN of a compound with moments on an open d shell can be several times too narrow."]}, "run_times": {"this_property": ["HSE06 single point with band energies, 2 runs (22 atoms, 18 k-points, bands at 11 k-points, spin-polarised): 2.1 to 2.3 min each on 32 vCPUs (Intel Xeon).", "PBEsol+U single point, 2 runs (22 atoms, 8 k-points, spin-polarised): 9 to 11 s each on 4 vCPUs (AMD EPYC).", "PBEsol+U search for the lowest filling of the orbitals (22 atoms, 8 k-points, spin-polarised, light settings): 42 s on 4 vCPUs (AMD EPYC).", "r²SCAN single point with independent-particle optics (22 atoms, 90 k-points, 280 bands, k·p interpolation between the k-points, spin-polarised): 4.6 min on 16 vCPUs (Intel Xeon).", "r²SCAN single point with independent-particle optics (22 atoms, 90 k-points, 1 k-point for the optics, 58 empty bands, spin-polarised): 1.8 min on 16 vCPUs (Intel Xeon).", "Together these used 4.1 vCPU-hours."]}}